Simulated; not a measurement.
{"defect": "interstitial O", "place": "0.5 Å into the GaN from interface 1, the Ga face, (0001), of GaN under HfO₂", "stack": "HfO₂ on GaN(0001)", "series": ["interstitial O in a stack of HfO₂ on GaN(0001), by its depth at interface 1, the Ga face, (0001), of GaN under HfO₂"], "model": "The clean cell has 263 atoms and is 11.5 × 11.5 Å in the plane. It repeats 13 Å of GaN and 10 Å of amorphous HfO₂, with no vacuum. The cell is a periodic stack of 13 Å of GaN(0001), at its own r²SCAN lattice in the plane, and 10 Å of amorphous HfO₂, of about 9.7 g/cm³. The channel's two faces have 14 Ga–O, 12 N–Hf, 3 N–H and 1 Ga–H bonds. The film has just enough oxygen to close every shell. The learned potentials NEP89 and PET-MAD melted the film and cooled it over about 110 ps, with restraints that kept the faces' chosen bonds, the layers and a small dipole, and kept it from crystallising. It was chosen from several such quenches for a clean gap and a weak field in the channel, in r²SCAN. r²SCAN made and undid 12 defects in it, to let it settle, and relaxed its atoms and its period. A real interface has many local structures, and this is only one model.", "method": "Plane-wave PAW DFT in our DFT code, with waves that fade out about a cutoff of 510 eV and end at 561, the one k-point (¼, ¼, ¼) and 0.01 eV of Gaussian smearing. The meta-GGA r²SCAN and the screened hybrid HSE06 each relaxed all the atoms, at a fixed lattice. The learned potential PET-MAD, which knows no charge, relaxed 80 starts near this site and proposed 28 forms. Rough neutral single points, and then the relaxed states' orbitals, suggested which charges could be stable with the Fermi level between about -1.1 and 4.5 eV on HSE06's scale below. No charge past ±4 was tried, nor past ±2 in a cell that differs from the clean one only by an O atom or an added H. r²SCAN relaxed the likeliest forms, and some that were built by rule, with the charge +2, +1 or 0. In each charge that it held, it also relaxed any new form among the lowest two that another learned potential found from those forms and 32 or more distortions. That search had two rounds, whose starts and forms are counted together, repeats included. The second had more and other distortions, and handed up to twice as many forms to r²SCAN. HSE06 relaxed the lowest of them and further starts, with the charge +2, +1 or 0. Each charge's lowest state was then solved again, in every functional, with a free spin and a search for lower electronic states. A charge counts only if it stays at the defect. Its periodic images are removed by this study's own solution of Komsa and Pasquarello's model, with a Gaussian charge and a fitted dipole between layers of calculated permittivity, lined up at the far atoms. As a check, HSE06 relaxed each state again in a cell of twice the area, without that search. A layer's band edges are calculated apart, in the same functional on a k-mesh, and lined up by the potential at its inner atoms. They are the bulk material's, and lack a thin layer's confinement, though a monolayer's are those of the lone sheet. A crystal's have r²SCAN's shift from spin–orbit coupling, which nothing else has, and a glass's lie in the tails of its bands. No energy has vibrations or temperature.", "known_errors": "Against 10 measured levels of dangling bonds at Si and SiC under SiO₂, HSE06 was 0.58 eV off on average (28% of the gap). That failed our check, as it did no better between like cases than predicting no change. On Si its +1/0 levels were on average 0.31 eV too low (28%), and its 0/−1 levels 0.13 eV too high (12%). On SiC those of a C adatom over a second-layer C, which may not be the measured centre, were 2.01 eV too high (62%). On the hollow site, which was tried afterwards, its +1/0 level was 0.43 eV too low (13%), and its 0/−1 level 0.92 eV too high (28%). Against 46 measured levels of main-group defects in bulk crystals, placed in the middle of such stacks' channels, HSE06 gave a value for 43, and was 0.13 eV off on average (7% of the gap). That missed our marks, but beat predicting no change between like cases. Against 24 measured levels of transition metals placed likewise, HSE06 was 0.18 eV off on average (13% of the gap). That passed our check. Against 9 measured levels in insulators, which are less surely assigned, HSE06 gave a value for 7, and was 0.54 eV off on average (8% of the insulator's calculated gap), mostly too low. That missed our marks, but beat predicting no change between like cases. Against 36 measured valence offsets at insulators, HSE06 was 0.73 eV off on average (36% of their size), mostly too low. That missed our marks, but beat predicting no change between like cases. HSE06's isotropic hyperfine couplings were a median of 22% from 9 measured ones. That missed our marks, but beat predicting no change between like cases. This stack's HSE06 barrier for holes from GaN into amorphous HfO₂, at its (0001) face, is 0.45 eV (75%) over the median of 5 laboratories' measurements, which span 1.1 eV. This stack's HSE06 barrier for holes from GaN into amorphous HfO₂, at its (000-1) face, is 0.71 eV (51%) under one laboratory's measurement. A 4×4 k-mesh moved r²SCAN's formation energies of seven defects by up to 0.03 eV (about 1%) in a stack on Si that is 12 Å wide, and a Si vacancy's by 0.18 eV (about 5%) in one of 11 Å. The search for forms had one round unless the method says two, and it can miss a lower one, above all in a glass. After one round, a harder search put some charge over 0.1 eV lower in r²SCAN in 18 of 70 random defects, by 0.55 eV on average (19% of those formation energies) and up to 1.3. After two, a third round did so in 8 of 50 others, by 0.47 eV on average (23% of those formation energies) and up to 1.0. A state with fewer than two unpaired electrons had our DFT code's light search for lower electronic states, and its standard one lowered none of 180 such states. In 139 defects, VASP's r²SCAN levels on the same structures differed by 0.02 eV on average (0.8% of the first layer's HSE06 gap).", "notes": ["In HSE06 these atoms have left their sites in the clean stack, by up to 2.8 Å: in charge +1, N134. The energies and levels of such a charge include that rearrangement.", "In HSE06's charge +1 the added atom has displaced one of the stack's own, which leaves O164 as the interstitial. ", "In charge +1 it lies 1.2 Å into the amorphous HfO₂ from interface 1, the Ga face, (0001), of GaN under HfO₂."], "conventions": "Edges, levels and orbitals count from each functional's own valence edge of GaN, where that layer comes nearest to the defect. A formation energy has the Fermi level there, and exchanges atoms with O₂ molecules. Atoms keep their numbers in the clean stack. The near atoms' places count from the defect's centre, with z across the layers. Each is at its periodic image nearest that, so a bond may cross the cell's edge. An IAO charge is an atom's charge in our DFT code's intrinsic atomic orbitals. A distortion includes any shift of whole layers against each other, which so small a cell can exaggerate.", "band_edges_eV": {"HSE06": {"GaN": {"valence": 0.0, "conduction": 3.21}, "amorphous HfO₂": {"valence": -1.05, "conduction": 4.5}}, "HISS": {"GaN": {"valence": 0.0, "conduction": 4.06}, "amorphous HfO₂": {"valence": -1.24, "conduction": 5.12}}, "TASK": {"GaN": {"valence": 0.0, "conduction": 3.11}, "amorphous HfO₂": {"valence": -0.93, "conduction": 4.39}}, "r²SCAN": {"GaN": {"valence": 0.0, "conduction": 2.36}, "amorphous HfO₂": {"valence": -0.84, "conduction": 3.6}}, "G₀W₀ from HSE06, in the bulk crystal, on HSE06's scale, with no like correction to the defect's levels": {"known_error": "G₀W₀'s edges aren't shown to be better than the hybrids'. It has no vertex terms or vibrations, its gap of Si is 1.41 eV, or 26% over the 1.12 measured at room temperature, and a start from r²SCAN made seven crystals' gaps 6 to 15% narrower.", "GaN": {"valence": -0.8, "conduction": 3.11}}}, "lowest held charges as the Fermi level rises through the gap of GaN": {"HSE06": ["+1", "0"], "HISS": ["+1", "0"], "TASK": ["+1", "0"], "r²SCAN": ["+1", "0"]}, "charge_transition_levels": [{"charges": "+1/0", "eV": {"HSE06": 1.42, "HISS": 1.74, "TASK": 0.97, "r²SCAN": 0.89}, "against GaN": {"in the gap": ["HSE06", "HISS", "TASK", "r²SCAN"]}, "in_HSE06": {"both_charges_can_be_the_lowest": true, "mass_weighted_distortion_angstrom_root_u": 18.8, "note": "The two charges differ in their bonds, so the distortion and any relaxation energy include that rebonding, which may have a barrier.", "from the edges of GaN, eV": {"over_valence": 1.42, "under_conduction": 1.79}, "from the edges of amorphous HfO₂, eV": {"over_valence": 2.47, "under_conduction": 3.08}, "at the fixed atoms of charge +1": {"vertical_level_eV": 3.35, "relaxation_energy_eV": 1.93}, "eV in a cell of twice the area": 1.41}}], "charge_states": [{"charge": "+1", "formation_energy_eV": {"HSE06": -0.76, "HISS": -1.29, "r²SCAN": -0.4}, "in_HSE06": {"net_spin_moment_mu_B": 1, "atoms": [{"atom": "O264", "bonds_angstrom": {"Ga149": 1.977, "Ga139": 1.978, "Ga119": 1.998, "Ga150": 2.108}, "bond_angles_degrees": [105.2, 108.1, 108.4, 109.5, 112.2, 113.5], "iao_charge": -0.71}, {"atom": "N134", "bonds_angstrom": {"O164": 1.345, "Ga149": 1.94, "Hf172": 2.247}, "bond_angles_degrees": [66.2, 96.4, 150.1], "iao_charge": -0.31, "iao_charge_in_the_clean_stack": -0.86}, {"atom": "O164", "bonds_angstrom": {"N134": 1.345, "Hf172": 2.103, "Hf228": 2.352}, "bond_angles_degrees": [78.0, 95.4, 143.3], "iao_charge": -0.39, "iao_charge_in_the_clean_stack": -0.77}, {"atom": "Ga119", "bonds_angstrom": {"N105": 1.903, "N94": 1.91, "N104": 1.918, "O264": 1.998}, "bond_angles_degrees": [104.9, 105.7, 105.7, 112.4, 113.4, 113.8], "iao_charge": 0.9, "iao_charge_in_the_clean_stack": 0.85}, {"atom": "Ga139", "bonds_angstrom": {"O154": 1.851, "N125": 1.88, "N124": 1.919, "O264": 1.978}, "bond_angles_degrees": [106.7, 106.9, 108.3, 109.1, 109.8, 115.9], "iao_charge": 0.95, "iao_charge_in_the_clean_stack": 0.9}, {"atom": "Ga150", "bonds_angstrom": {"H165": 1.54, "N132": 1.932, "N135": 1.938, "O264": 2.108}, "bond_angles_degrees": [101.9, 104.2, 105.0, 110.8, 113.5, 119.3], "iao_charge": 0.72, "iao_charge_in_the_clean_stack": 0.67}, {"atom": "Ga149", "bonds_angstrom": {"N131": 1.926, "N133": 1.932, "N134": 1.94, "O264": 1.977}, "bond_angles_degrees": [96.5, 102.7, 109.3, 112.4, 112.5, 122.4], "iao_charge": 0.92, "iao_charge_in_the_clean_stack": 0.93}], "new_bonds_angstrom": {"Ga119–O264": 2.0, "N134–O164": 1.35, "N134–Hf172": 2.25, "Ga139–O264": 1.98, "Ga149–O264": 1.98, "Ga150–O264": 2.11, "O164–Hf228": 2.35}, "broken_bonds_angstrom": {"Ga119–N134": 4.73, "N134–Ga139": 3.69, "N134–Ga150": 3.13, "Ga149–O164": 2.48}, "largest_move_of_a_host_atom_angstrom": {"within 5 Å": 2.78, "beyond": 0.21}, "hirshfeld_spins": {"N134": 0.61, "O164": 0.26}, "hyperfine_couplings_MHz": [{"atom": "O164", "isotope": "O-17", "isotropic": -28.8, "principal_values": [-121.8, 15.7, 19.7]}, {"atom": "N134", "isotope": "N-14", "isotropic": 33.0, "principal_values": [-4.9, -2.1, 106.0]}, {"atom": "Ga149", "isotope": "Ga-69", "isotropic": -80.0, "principal_values": [-84.2, -82.6, -73.1]}, {"atom": "Ga150", "isotope": "Ga-69", "isotropic": 36.7, "principal_values": [33.5, 34.1, 42.3]}], "localised_orbitals": [{"eV": -0.51, "spin": "down", "filling": 1.0, "share_on_the_near_atoms": 0.41, "largest_shares": {"N134": 0.28, "O164": 0.19}}, {"eV": -0.35, "spin": "up", "filling": 1.0, "share_on_the_near_atoms": 0.35, "largest_shares": {"N134": 0.26, "O164": 0.15, "N13": 0.06, "N9": 0.04}}], "included_correction_for_periodic_images_eV": 0.1, "near_atoms_angstrom": {"N124": [0.64, -0.11, -1.03], "Ga139": [-0.59, 1.26, -0.48], "O154": [-0.57, 1.35, 1.37], "Ga138": [0.34, -1.95, -0.46], "Hf204": [0.33, -0.23, 2.31], "Ga142": [2.42, 0.43, -0.39], "O153": [0.9, -1.98, 1.34], "O157": [2.2, 0.6, 1.48], "O264": [-2.38, 0.71, -1.11], "N133": [-1.51, -2.35, -0.97], "Ga109": [0.68, -0.1, -3.01], "Ga149": [-2.88, -1.09, -0.46], "N125": [-0.22, 2.99, -1.11], "N134": [-3.19, -0.58, 1.39], "O241": [-1.23, -1.34, 3.08], "N129": [2.88, 2.19, -1.04], "N94": [-0.64, 1.18, -3.63], "Ga143": [1.57, 3.51, -0.51], "Ga119": [-2.41, 0.69, -3.11], "H165": [-3.57, 1.89, 1.26], "Ga150": [-3.8, 2.02, -0.26], "O164": [-4.0, -1.6, 1.7], "N104": [-2.85, -1.11, -3.6], "Hf172": [-3.21, -1.09, 3.58], "N131": [-4.63, -1.62, -1.05], "N135": [-3.25, 3.73, -0.99], "N105": [-3.74, 1.95, -3.61], "N132": [-5.49, 1.46, -1.0], "Hf228": [5.33, -2.13, 2.5]}}, "change of HSE06's formation energy in a cell of twice the area, eV": 0.01, "higher_forms_without_the_electronic_search": {"r²SCAN": [{"eV_higher": 0.93, "net_spin_moment_mu_B": 1, "new_bonds_angstrom": {"Ga119–O264": 1.96, "N134–O264": 1.36, "Ga139–O264": 1.94, "O164–Hf228": 2.54}, "broken_bonds_angstrom": {"Ga119–N134": 2.96, "N134–Ga139": 2.66}}, {"eV_higher": 1.17, "net_spin_moment_mu_B": 1, "new_bonds_angstrom": {"N134–O264": 1.37, "Ga139–O264": 1.95, "Ga149–O264": 1.97, "O164–Hf228": 2.79}, "broken_bonds_angstrom": {"N134–Ga139": 2.61, "N134–Ga149": 2.71}}, {"eV_higher": 1.27, "net_spin_moment_mu_B": 1, "new_bonds_angstrom": {"Ga109–O264": 1.97, "N124–Hf204": 2.74, "N124–O264": 1.37, "Ga142–O264": 1.96, "O193–Hf222": 2.68}, "broken_bonds_angstrom": {"Ga109–N124": 2.92, "N124–Ga142": 2.69, "O152–Hf222": 2.83}}]}}, {"charge": "0", "formation_energy_eV": {"HSE06": 0.66, "HISS": 0.45, "r²SCAN": 0.49}, "in_HSE06": {"net_spin_moment_mu_B": 0, "atoms": [{"atom": "O264", "bonds_angstrom": {"N124": 1.449, "Ga139": 1.84, "Hf204": 2.235}, "bond_angles_degrees": [104.4, 121.7, 126.2], "iao_charge": -0.49}, {"atom": "N124", "bonds_angstrom": {"O264": 1.449, "Ga142": 1.927, "Ga138": 1.944, "Ga109": 1.992}, "bond_angles_degrees": [81.7, 100.1, 113.1, 113.8, 119.4, 125.5], "iao_charge": -0.52, "iao_charge_in_the_clean_stack": -0.87}, {"atom": "Ga139", "bonds_angstrom": {"O264": 1.84, "O154": 1.861, "N125": 1.88, "N134": 1.888}, "bond_angles_degrees": [80.3, 99.0, 110.8, 116.6, 119.9, 122.3], "iao_charge": 0.97, "iao_charge_in_the_clean_stack": 0.9}], "new_bonds_angstrom": {"N124–O264": 1.45, "Ga139–O264": 1.84, "Hf204–O264": 2.23}, "broken_bonds_angstrom": {"N124–Ga139": 2.88}, "largest_move_of_a_host_atom_angstrom": {"within 5 Å": 0.54, "beyond": 0.1}, "included_correction_for_periodic_images_eV": 0.0, "near_atoms_angstrom": {"O264": [0.0, 0.0, 0.0], "N124": [0.92, -0.43, -1.03], "Ga139": [-1.06, 1.49, -0.21], "Hf204": [0.33, -0.15, 2.21], "Ga138": [0.37, -2.18, -0.4], "O154": [-0.79, 1.55, 1.63], "Ga142": [2.56, 0.34, -0.38], "O153": [0.95, -2.02, 1.39], "O157": [2.24, 0.63, 1.47], "N134": [-2.58, 0.67, -0.98], "N133": [-1.49, -2.4, -0.94], "Ga109": [0.66, -0.17, -2.99], "Ga149": [-2.9, -1.12, -0.28], "N125": [-0.26, 2.98, -1.04], "O241": [-1.2, -1.23, 3.07], "N129": [2.86, 2.13, -1.03], "Ga143": [1.54, 3.41, -0.46]}}, "change of HSE06's formation energy in a cell of twice the area, eV": 0.0, "higher_forms_without_the_electronic_search": {"r²SCAN": [{"eV_higher": 0.21, "net_spin_moment_mu_B": 0, "new_bonds_angstrom": {"N124–O264": 1.48, "Ga138–O264": 1.83, "O193–Hf222": 2.74, "Hf204–O264": 2.22}, "broken_bonds_angstrom": {"N124–Ga138": 2.87}}, {"eV_higher": 0.37, "net_spin_moment_mu_B": 0, "new_bonds_angstrom": {"Ga118–O264": 1.84, "N133–O264": 1.5, "Ga138–O264": 2.0, "O164–Hf228": 2.5, "O193–Hf222": 2.53}, "broken_bonds_angstrom": {"Ga118–N133": 3.13, "O152–Hf222": 2.97}}, {"eV_higher": 0.42, "net_spin_moment_mu_B": 0, "new_bonds_angstrom": {"Ga109–O264": 1.9, "N124–Hf204": 2.43, "N124–O264": 1.46, "Ga139–O264": 1.89, "O193–Hf222": 2.71}, "broken_bonds_angstrom": {"Ga109–N124": 2.99, "N124–Ga139": 2.54, "O152–Hf222": 2.87}}, {"eV_higher": 0.53, "net_spin_moment_mu_B": 0, "new_bonds_angstrom": {"Ga109–O264": 1.89, "N124–Hf204": 2.47, "N124–O264": 1.47, "Ga138–O264": 1.89}, "broken_bonds_angstrom": {"Ga109–N124": 2.99, "N124–Ga138": 2.45}}, {"eV_higher": 0.58, "net_spin_moment_mu_B": 0, "new_bonds_angstrom": {"Ga119–O264": 1.98, "N134–O164": 1.53, "N134–Hf172": 2.17, "Ga139–O264": 1.96, "Ga149–O264": 2.05, "Ga150–O264": 2.09, "O164–Hf228": 2.2}, "broken_bonds_angstrom": {"Ga119–N134": 4.68, "N134–Ga139": 3.75, "N134–Ga150": 2.86, "Ga149–O164": 2.4}}, {"eV_higher": 0.65, "net_spin_moment_mu_B": 0, "new_bonds_angstrom": {"Ga119–O264": 1.83, "N134–O264": 1.5, "Ga139–O264": 1.91, "O164–Hf228": 2.51}, "broken_bonds_angstrom": {"Ga119–N134": 3.15}}, {"eV_higher": 0.93, "net_spin_moment_mu_B": 0, "new_bonds_angstrom": {"N134–O264": 1.51, "Ga139–O264": 1.82, "Ga149–O264": 2.03, "O164–Hf228": 2.73}, "broken_bonds_angstrom": {"N134–Ga139": 2.76}}]}}], "to_add_to_HSE06's_formation_energies_eV": {"with O from amorphous HfO₂ that is in equilibrium with the element Hf": 5.2}, "charges_tried_and_not_held": {"HSE06": {"+2": "the charge or a change of bonds went elsewhere in the stack"}}, "agreement_of_the_functionals": {"formation_energies_of_one_sign": "2 of 2"}, "run_times": ["r²SCAN relaxation in our DFT code (263 atoms): 176 s on 16 vCPUs (AMD EPYC).", "search of the defect's forms with the learned potential PET-MAD, 2 runs (264 atoms): 315 to 346 s each on 16 vCPUs (AMD EPYC, Intel Xeon).", "r²SCAN single point with a search for lower states in our DFT code (263 atoms): 182 s on 32 vCPUs (AMD EPYC).", "r²SCAN rough single points on the proposed forms in our DFT code, 8 runs (264 atoms): 126 to 513 s each on 16 vCPUs (AMD EPYC 9755, Intel Xeon 6975P-C, Intel Xeon Platinum 8259CL).", "r²SCAN relaxation in our DFT code, 27 runs (263 to 264 atoms): 14 to 38 s each on one H100.", "relaxations with a learned potential, and not DFT, 5 runs (264 atoms): 9 to 17 s each on one shared H100.", "r²SCAN single point with a search for lower states in our DFT code, 2 runs (264 atoms): 17 to 18 s each on one H100.", "HSE06 relaxation in our DFT code, 2 runs (263 to 526 atoms): 33 to 49 s each on one H200.", "HSE06 single point with a search for lower states in our DFT code (263 atoms): 1,140 s on 32 vCPUs (AMD EPYC).", "HSE06 relaxation in our DFT code, 5 runs (264 to 527 atoms): 21 to 150 s each on one H100.", "HSE06 single point with a search for lower states in our DFT code, 3 runs (264 atoms): 56 to 74 s each on one H100.", "HISS single point with a search for lower states in our DFT code, 2 runs (264 atoms): 76 to 77 s each on one H100.", "HISS single point with a search for lower states in our DFT code (263 atoms): 1,463 s on 32 vCPUs (AMD EPYC).", "TASK single point with a search for lower states in our DFT code, 2 runs (264 atoms): 18 s each on one H100.", "TASK single point with a search for lower states in our DFT code (263 atoms): 170 s on 32 vCPUs (AMD EPYC)."]}